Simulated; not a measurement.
{"formula": "Na2Ag2NiCl6", "space_group": "C2/m", "property": "orbital make-up of the electronic states", "method": {"name": "r²SCAN+U+rVV10 (U = 2.4 eV on Ni), with Löwdin's projections of the states", "program": "our DFT code", "known_error": "In our tests on eleven compounds of Cr to Ni, VASP's U, which acts on other orbitals than our DFT code's, gave the d states 1 to 9 points more of the valence edge, in one made the lowest empty state another band's, and moved the d states' centre up by up to 0.4 eV and the anion's p down by up to 0.6 in the five where those were compared, while another choice of orbitals often changes a share by 10 to 60% of itself."}, "notes": ["Our DFT code projects the states on free atoms' orbitals, made orthogonal by Löwdin's method, and our own script averages over energy, so counts and shares are approximate.", "A shell's centre is the mean energy of the middle 80% of its filled states, over all its element's atoms, and its marks are the means around their 10% and 90% points. Its count includes its share of the bonds, so a formally empty shell has one too.", "Energies are from the valence-band top, and states are counted down to −12 eV, or −17 for Cl 3p. A shell may have gaps between its marks, so its centre is a mean and needn't be a level. Weight in a distant band can pull a mark far out, and the centre too.", "The U lowers the filled states of the shell that it acts on and raises the empty ones, so these figures depend on its size.", "The shares of the highest filled and the lowest empty state are means over any states that are degenerate with them. Those within 0.3 eV can differ, since a flatter band nearby can outweigh that state.", "The rest of the states lies in shells that aren't named, such as most elements' outer s, or in no orbital, as between the atoms. Most metals' empty p shells aren't projected on, so their neighbours' counts and shares take in part of that weight.", "The remaining notes are on the crystal's structure and ground state.", "In our tests on five chlorides and bromides, the gap in r²SCAN with a U was up to 1.5 eV too narrow.", "r²SCAN+U+rVV10 can choose the wrong magnetic order, or give one to a crystal that really has none."], "caution": "The crystal's structure or ground state is in some doubt; see the notes after the results.", "structure": {"cell": {"a": 6.714, "b": 11.36, "c": 6.539, "beta": 109.95}, "sites": [["Na", "4g", 0, 0.335, 0], ["Ag", "4h", 0, 0.1788, 0.5], ["Ni", "2a", 0, 0, 0], ["Cl", "4i", 0.2171, 0, 0.777], ["Cl", "8j", 0.2278, 0.1527, 0.2373]], "relaxed_in": "r²SCAN+U+rVV10 (U = 2.4 eV on Ni)", "starting_structure": "a calculated one from the Alexandria database"}, "values": {"filled_shells": {"Ag 4d": {"electrons_per_atom": 9.9, "centre_eV": -1.7, "lower_mark_eV": -3.3, "upper_mark_eV": -0.4}, "Ni 3d": {"electrons_per_atom": 8.3, "centre_eV": -3.78, "lower_mark_eV": -5.7, "upper_mark_eV": -2.1}, "Cl 3p": {"electrons_per_atom": 5.6, "centre_eV": -2.67, "lower_mark_eV": -4.3, "upper_mark_eV": -0.8}}, "shares_within_0.3_eV_of_the_valence_band_top_percent": {"Ag 4d": 49, "Cl 3p": 48, "Ni 3d": 1, "the rest": 2}, "shares_within_0.3_eV_of_the_conduction_band_bottom_percent": {"Ni 3d": 79, "Cl 3p": 14, "Ag 4d": 1, "the rest": 6}, "shares_of_the_highest_filled_state_percent": {"Cl 3p": 49, "Ag 4d": 48, "Ni 3d": 2, "the rest": 1}, "shares_of_the_lowest_empty_state_percent": {"Ni 3d": 80, "Cl 3p": 12, "Ag 4d": 1, "the rest": 7}}, "ground_state": {"method": "r²SCAN+U+rVV10", "program": "our DFT code", "energy_above_hull_meV_per_atom": 40, "magnetic_order": "antiferromagnetic"}, "notes_on_the_results": {"notes": ["The remaining notes are on the crystal's structure and ground state.", "The crystal's relaxation moved far from the starting structure."]}, "run_times": {"this_property": ["Our DFT code, r²SCAN+U+rVV10 single point with density of states (22 atoms, 75 k-points, 500-point k-mesh for the density of states, spin-polarised): 55 s on 16 vCPUs (AMD EPYC)."]}}